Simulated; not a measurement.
{"formula": "Al2Ge2O7", "space_group": "P2_1/c", "property": "lattice thermal conductivity", "of": {"temperature_K": 300}, "method": {"name": "harmonic phonons by finite displacements in r²SCAN", "program": "Our DFT code for the forces and phonopy 4.13 for the interpolation, with our own scripts for the force constants and sums", "known_error": "In our tests of r²SCAN, 11 of 136 crystals with a measured structure had an imaginary mode, and in 7 crystals whose lowest mode was at 20i to 73i cm⁻¹, VASP's lay within 9 cm⁻¹ of it."}, "notes": ["Wavevectors q are in the reciprocal axes of the conventional cell.", "The remaining notes are on the crystal's structure and ground state.", "The gap in r²SCAN is typically 20 to 30% too narrow, by our tests."], "caution": "Some of these results are doubtful; see the notes after them.", "structure": {"cell": {"a": 4.972, "b": 9.604, "c": 5.405, "beta": 104.47}, "sites": [["Al", "4e", 0.335, 0.1912, 0.6622], ["Ge", "4e", 0.1613, 0.6017, 0.3199], ["O", "2a", 0, 0, 0], ["O", "4e", 0.1016, 0.2194, 0.3303], ["O", "4e", 0.3067, 0.0092, 0.6436], ["O", "4e", 0.4306, 0.7113, 0.4969]], "relaxed_in": "r²SCAN", "starting_structure": "a calculated one from the Alexandria database"}, "values": {"conductivity_W_per_m_K": null}, "ground_state": {"method": "r²SCAN", "program": "our DFT code", "energy_above_hull_meV_per_atom": 73, "magnetic_order": "none"}, "notes_on_the_results": {"notes": ["No conductivity was calculated, since the Boltzmann equation needs every phonon to be real.", "There are imaginary modes at 1 of the 8 wavevectors that were calculated. The lowest calculated mode is 45i cm⁻¹ at q = (1/2, 0, 0). It has 92% of its kinetic energy on O. O moves furthest. So the crystal would distort at 0 K, unless zero-point motion prevents it. Heat can make such a structure stable, which harmonic phonons can't show.", "The remaining notes are on the crystal's structure and ground state.", "Another structure of this formula, a measured one (COD 1001676) in space group C2/c, lies 45 meV per atom below the crystal."]}, "run_times": {"this_property": ["Our DFT code, r²SCAN single point, 37 runs (22 atoms, 48 k-points): 15 to 30 s each on 4 vCPUs (AMD EPYC), summing to 15 min.", "Our DFT code, r²SCAN single point, 122 runs (44 atoms, 24 k-points): 12 to 26 s each on 16 vCPUs, summing to 36 min.", "Our DFT code, r²SCAN DFPT permittivity and Born charges with their ground state (22 atoms, 40 k-points, further k-points of its own for the field's response): 20 s on 16 vCPUs (AMD EPYC).", "phonopy, phonon spectrum and thermal properties from given force constants (22 atoms): 19 s on 4 vCPUs (Intel Xeon).", "phonopy, phonon density of states from given force constants (22 atoms): 5 s on 4 vCPUs (Intel Xeon).", "Together these used 11 vCPU-hours."]}}